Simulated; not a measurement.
{"film": "amorphous InGaZnO₄ of low density (5.24 g/cm³)", "defect": "an oxygen vacancy", "method": "Plane-wave PAW DFT in VASP 6.6.1, with the potentials In_d, Ga_d_GW, Zn, O and H, at 450 eV, in a periodic amorphous cell of about 72 metal atoms, made self-consistent at the one k-point (¼, ¼, ¼). Each run begins with a rough one in PBEsol, which in a charged cell gives a BRMIX warning, as it starts from neutral atoms. Every run is a single point at a structure that r²SCAN relaxed in our DFT code, in a cell that a learned potential had quenched. A defect's structure is a minimum from a search about one site. It needn't be the lowest there, nor its charge the stable one. The cell has one defect for about 100 O, and a uniform background cancels any charge. Its O are matched to the perfect film's by the least movement, which also names any vacant site, and a distance from the defect is from the nearest of that site and its H. r²SCAN and LAK are meta-GGAs, and HSE06 is a screened hybrid. A quadrupole coupling, as NMR sees it, is C_Q = eQV_zz/h, where V_zz is the largest principal value in size of the electric field gradient at the nucleus, with the atoms at rest and no spin. η is that tensor's asymmetry, from 0 to 1, and near 1 the sign of C_Q means little. Q is 2.85783 for ²H, −25.58 for ¹⁷O, 772 for ¹¹⁵In, 107 for ⁷¹Ga and 122 for ⁶⁷Zn, in mb (Pyykkö, Mol. Phys. 116, 1328, 2018), the last good to 8%. The cores are frozen, so their polarisation is left out. The atoms described are any H, any hydroxyl's O, the nearest metal to any H on metal and, where electrons are trapped, the nearby metal or pair of metals whose spheres gain most s electrons in r²SCAN. Beside an H, those must also match the metals that hold the electrons in our DFT code. If that leaves no O or no metal, the most changed one is added, which is that within 4 Å whose 1s level the defect moves most, up or down. In, Ga and Zn count as bonded to O within 2.65, 2.35 and 2.5 Å, and to H within 2.45, 2.2 and 2.25, and H to O within 1.3.", "film's_making": "The film is modelled by 8 cubic, periodic and stoichiometric cells of 168 atoms, with no surface and no hydrogen of their own. A learned potential cooled each from a melt, at 10 K/ps from 1,900 to 700 K, in a swollen box that it then released, which left it less dense, with wider voids. r²SCAN relaxed the cells to zero pressure, though a cube keeps a shear stress of about 1 GPa, and aged them: it put a vacancy (neutral, and +2) or a proton at each O, or a hydride beside each metal atom, relaxed, undid that and relaxed again, and kept any form that was over 0.04 eV lower with no O–O or metal–metal bond. A wider search can still find lower ones. A sputtered or ALD film isn't made so, and its structure may differ.", "known_errors": "Against PySCF's r²SCAN with all electrons in 11 small molecules, the gradients at In, Ga and Zn were on average 10 to 12% too small with the usual potentials, and 2 to 4% with semicore ones, which free the next s and p shells. With either they were about 4% too small at O, and 3% too large at H. In four cells of amorphous InGaZnO₄, semicore potentials raised In's by 10%, Ga's by 9% and Zn's by 4%. No value here is corrected for that. In five defects' cells with the usual potentials, a cutoff of 600 eV or four k-points moved an element's in r²SCAN by under 1% on average. No larger cell was tried, and no second code has repeated a film.", "lab_check": "Against seven measured couplings of Zn, Ga and O in crystalline oxides and hydroxides, r²SCAN's median miss was 20%, which misses our bar of 15%, LAK's 20% and HSE06's 18%. r²SCAN's were 20 to 26% too small at three Ga, 43% at the one Zn, and up to 17% too large at three O. With semicore potentials, which we tried afterwards, its median miss was 18%. We found none at In or H, or in a film.", "series": "Quadrupole couplings: oxygen vacancies in amorphous InGaZnO₄ of low density (5.24 g/cm³)", "cell": {"name": "cell 1, site 125", "atoms_with_no_defect": "In24 Ga24 Zn24 O96", "side_Å": 13.43, "film's_density_g/cm³": 5.24}, "charge": "0", "metals_about_the_vacant_site_in_the_perfect_film": "GaZn2", "atoms_within_4_Å_of_the_defect_or_described_below,_by_their_numbers_in_this_cell,_xyz_in_Å": "the vacant site: 0.00 0.00 0.00; Ga 44: 0.82 1.11 -0.42; Zn 56: 0.48 -1.44 0.56; Zn 62: -2.12 -0.75 -0.74; O 100: -0.94 -2.31 -0.60; O 102: -1.35 -0.43 -2.46; O 136: -0.20 2.35 -1.61; O 159: 1.54 2.30 0.78; Zn 66: -0.14 -2.01 -2.44; O 156: -0.21 -2.32 2.16; O 112: 2.64 1.35 -1.40; O 114: 1.32 -0.74 -2.92; O 111: 1.96 -2.66 -0.10; In 8: -0.08 1.06 -3.35; O 108: -3.57 -0.17 0.25; Zn 68: 3.10 -0.49 -1.94; O 154: -2.12 0.04 3.05; Ga 27: 0.95 3.15 2.22", "nuclei": [{"nucleus": "¹⁷O of atom 136", "is": "the most changed O within 4 Å", "neighbours_(and_how_many_O_each_metal_has)": "Ga at 1.89 Å (4 O), Ga at 2.00 Å (3 O), In at 2.16 Å (5 O)", "from_the_defect_Å": 2.86, "in_the_perfect_film": "Ga at 1.87 Å (4 O), Ga at 1.90 Å (4 O), In at 2.23 Å (6 O)", "moved_from_there_Å": 0.17, "in_the_perfect_film_in_r²SCAN": {"C_Q_MHz": 5.55, "η": 0.8}, "C_Q_MHz": {"r²SCAN": 6.16, "LAK": 5.73, "HSE06": 6.33}, "η": {"r²SCAN": 0.9, "LAK": 0.93, "HSE06": 0.89}}, {"nucleus": "⁷¹Ga of atom 44", "is": "a metal with a share of the trapped electrons", "neighbours": "O at 1.84, 2.00 and 2.08 Å; nearest metal Zn at 2.75 Å", "from_the_defect_Å": 1.44, "in_the_perfect_film": "O at 1.80, 1.81, 1.87 and 1.94 Å; nearest metal Zn at 2.84 Å", "moved_from_there_Å": 0.41, "s_electrons_gained_in_r²SCAN": 0.14, "in_the_perfect_film_in_r²SCAN": {"C_Q_MHz": 18.8, "η": 0.46}, "C_Q_MHz": {"r²SCAN": -29.5, "LAK": -30.4, "HSE06": -30.7}, "η": {"r²SCAN": 0.69, "LAK": 0.67, "HSE06": 0.67}}], "other_atoms_within_4_Å": {"columns": "the atom (and its neighbours), its distance from the defect in Å, C_Q in MHz in the perfect film in r²SCAN, the same here in r²SCAN, LAK and HSE06, and η here in r²SCAN", "rows": ["Zn 56 (3 O, was 4 O) 1.62 23.0 -12.8 -13.1 -13.6 0.20", "Zn 62 (3 O) 2.37 50.1 47.9 48.4 48.5 0.61", "O 100 (InZn3, was In2Zn2) 2.57 -3.23 2.95 2.82 3.05 0.94", "O 102 (InZn3) 2.84 1.98 -2.30 -2.16 -2.39 0.64", "O 159 (Ga2Zn) 2.88 4.80 4.72 4.31 4.93 0.51", "Zn 66 (4 O) 3.16 36.0 38.4 38.9 38.5 0.48", "O 156 (InGaZn) 3.18 4.73 5.19 4.73 5.44 0.27", "O 112 (InGaZn2) 3.28 2.59 -2.73 -2.60 -2.81 0.70", "O 114 (InGaZn2) 3.29 1.97 1.53 1.51 1.63 0.26", "O 111 (In2Zn) 3.31 4.85 5.58 5.15 5.86 0.56", "In 8 (5 O, was 6 O) 3.52 207 -206 -205 -217 0.84", "O 108 (InGaZn) 3.58 4.99 5.34 4.81 5.55 0.23", "Zn 68 (4 O) 3.69 -25.7 -25.2 -25.5 -26.4 0.82", "O 154 (In2Zn) 3.71 5.07 4.92 4.52 5.13 0.41", "Ga 27 (4 O) 3.97 22.2 24.8 24.8 25.8 0.80"]}, "run_times": ["r²SCAN ground state, with core levels and field gradients, in VASP, 2 runs (167 to 168 atoms): 683 to 1,159 s each on 16 vCPUs (AMD EPYC).", "LAK ground state, with core levels and field gradients, in VASP (167 atoms): 884 s on 16 vCPUs (AMD EPYC).", "HSE06 ground state, with core levels and field gradients, in VASP (167 atoms): 3,062 s on 16 vCPUs (AMD EPYC)."]}